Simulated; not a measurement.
{"step": "Hf–O + H₂ → Hf–H + H–O", "site": "one of the stack's own Hf–O bonds", "place": "1.6 Å into the amorphous HfO₂ from interface 1, monolayer MoS₂ under amorphous HfO₂", "stack": "amorphous HfO₂ on monolayer MoS₂", "series": ["the step X–Y + H₂ → X–H + H–Y (X and Y are the bond's own atoms), at the bonds of one interface in a stack of amorphous HfO₂ on monolayer MoS₂, at interface 1, monolayer MoS₂ under amorphous HfO₂"], "model": "The clean cell has 198 atoms and is 12.7 × 11.0 Å in the plane. It repeats 6 Å of monolayer MoS₂ and 13 Å of amorphous HfO₂, with no vacuum. The periodic stack alternates unstrained monolayer MoS₂ with amorphous HfO₂, whose outermost O atoms are 11 Å apart, across van der Waals gaps. One S atom has a weak bond of 2.9 Å to an exposed Hf. The oxide's faces have 2.9 hydroxyl groups per nm². The oxide was melted and quenched alone, between flat walls, on the learned potential NEP89, and then annealed on the learned potential PET-MAD, while a restraint kept the film from polarising along the normal. This one was chosen from 8 that r²SCAN+rVV10 relaxed, by their energies, gaps, built-in fields and odd coordinations. r²SCAN+rVV10 aged it by keeping whichever of 252 local disturbances lowered it without ordering the glass further, and relaxed its atoms and its period. It is one model of many possible local structures.", "method": "Plane-wave PAW DFT in our DFT code, with waves that fade out about a cutoff of 510 eV and end at 561, the one k-point (¼, ¼, ¼) and 0.01 eV of Gaussian smearing. A model of springs sketched routes for this step, with its possible partners and the sides from which they meet. A learned potential followed those, and proposed 2 routes. The meta-GGA r²SCAN took a single point at each one's top, and relaxed the ends of each, with all atoms free in a fixed lattice. It ran a climbing-image nudged elastic band of five inner images on 1 of them. The screened hybrid HSE06 then relaxed that route's ends and band again. The values in the double range-separated hybrid HISS are single points on HSE06's structures. The values in the GGA RPBE are single points on r²SCAN's structures. In this stack r²SCAN has rVV10 and HSE06 has D3(BJ), and the others have no dispersion. The periodic images of each stage's fitted dipole are removed by this study's own model of layered dielectrics. In the model that corrects for periodic images, the sheet has its bulk crystal's permittivities over one layer's spacing, and a further 0.6 Å of vacuum, with smoothed edges, parts it from the insulator on each side. That width was fitted to the far atoms' potentials in 58 charged states of such stacks with glasses, and in five with h-BN. Every functional's start, top and end were solved with a search for lower electronic states. This is one step at one site of one model, and another mechanism can be lower. The energies have no vibrations, tunnelling or temperature.", "known_errors": "Against 10 measured activation energies of H₂'s reaction with dangling bonds and of the H's loss, with zero-point terms, HSE06 was 0.35 eV off on average (16% of their size). That missed our marks, but beat predicting no change between like cases. The others' mean misses were: HISS 0.36 eV (17%), r²SCAN 0.39 eV (18%). At the Si and Ge of a channel, its barriers counted from H₂ in the gas were on average 0.33 eV too low (21%), and its energies to free an H atom 0.48 eV too high (18%). Some of the measured barriers count from H₂ dissolved in the oxide, which could move that first error by 0.1 eV (6%) either way. Those are all in Si, SiGe, SiC or SiO₂, and no other material's, passivant's or step's energy was checked. In 162 cases drawn at random, a wider search from another seed found a top over 0.1 eV lower in r²SCAN for 11, by up to 1.05 eV (65% of its barrier). In 124 cases, VASP's r²SCAN barrier on the same structures differed by 0.01 eV on average (0.9%).", "notes": ["The two paths differ in whether Hf77–O160 changes, so some of the functionals' spread may come from that."], "conventions": "The reaction energy is the end's less the start's. Each is this route's own local minimum, with the reactants or the products side by side, and their lowest form can lie well under it. Atoms keep their numbers in the clean stack, but for added ones and the site's own H, which follow those, and z runs across the layers. Each near atom is given in one periodic image, so a bond may cross the cell's edge. An IAO charge is an atom's charge in our DFT code's intrinsic atomic orbitals.", "bonds_in_HSE06": {"broken": ["Hf69–H200", "H199–H200"], "formed": ["Hf77–O160", "O160–H200"]}, "barrier_eV": {"HSE06": 0.54, "HISS": 0.59, "r²SCAN": 0.56, "RPBE": 0.58}, "reverse_barrier_eV": {"HSE06": 0.25, "HISS": 0.33, "r²SCAN": 0.22, "RPBE": 0.19}, "reaction_energy_eV": {"HSE06": 0.29, "HISS": 0.26, "r²SCAN": 0.34, "RPBE": 0.39}, "eV over the neutral site alone and H₂ in the gas": {"start": {"HSE06": 0.5, "HISS": 0.69, "r²SCAN": 0.59, "RPBE": 1.18}, "top": {"HSE06": 1.04, "HISS": 1.28, "r²SCAN": 1.15, "RPBE": 1.76}, "end": {"HSE06": 0.79, "HISS": 0.95, "r²SCAN": 0.93, "RPBE": 1.57}}, "agreement_of_the_functionals": {"spread_of_the_barrier": "0.05 eV, or 9% of HSE06's barrier", "all_give_the_reaction_energy_one_sign": true}, "paths": {"HSE06": {"distance_along_it_angstrom": [0.0, 0.59, 1.21, 1.82, 2.39, 3.01, 3.5], "uncorrected_energy_eV": [0.0, 0.0, 0.02, 0.15, 0.54, 0.33, 0.29], "lengths_angstrom": {"Hf69–O160": [2.0, 2.01, 2.02, 2.08, 2.14, 2.17, 2.2], "Hf69–H199": [2.15, 2.15, 2.16, 2.15, 2.02, 1.94, 1.92], "Hf69–H200": [2.13, 2.13, 2.12, 2.09, 2.06, 2.42, 2.63], "Hf77–O160": [2.86, 2.84, 2.76, 2.56, 2.68, 2.61, 2.54], "O160–H200": [2.01, 2.0, 1.95, 1.73, 1.17, 0.97, 0.96], "H199–H200": [0.76, 0.76, 0.76, 0.77, 1.06, 1.73, 2.03]}}, "r²SCAN": {"distance_along_it_angstrom": [0.0, 0.21, 0.7, 1.56, 2.33, 2.92, 3.38], "uncorrected_energy_eV": [0.0, 0.0, 0.01, 0.09, 0.56, 0.39, 0.34], "lengths_angstrom": {"Hf69–O160": [2.02, 2.02, 2.03, 2.07, 2.16, 2.18, 2.2], "Hf69–H199": [2.14, 2.14, 2.14, 2.14, 2.01, 1.94, 1.92], "Hf69–H200": [2.12, 2.12, 2.11, 2.1, 2.07, 2.43, 2.65], "O160–H200": [2.02, 2.02, 2.0, 1.82, 1.15, 0.97, 0.97], "H199–H200": [0.76, 0.76, 0.76, 0.77, 1.08, 1.75, 2.07]}}}, "hydrogen's_vibrations_in_r²SCAN": {"moving_atoms_with_all_others_held": ["H199", "H200"], "harmonic_modes_per_cm": {"start": [340, 444, 550, 1013, 1251, 4088], "top": ["867i", 402, 1090, 1156, 1569, 1858], "end": [404, 628, 646, 838, 1445, 3598], "H₂ in the gas": [4437]}, "zero_point_energy_to_add_eV": {"barrier": {"H": -0.1, "D": -0.071}, "top_over_H₂_in_the_gas": {"H": 0.1, "D": 0.07}, "reverse_barrier": {"H": -0.092, "D": -0.065}, "reaction_energy": {"H": -0.008, "D": -0.006}}}, "rates": {"about": "Estimates as (kT/h) exp(−barrier/kT), with any zero-point term above, and with no entropy or tunnelling. They are for atoms that already lie as at that end, so the supply of a reactant isn't in them. A barrier under 0.15 eV has none, nor has a path with no top between its ends, or an end that is held or that lies over a dip. The isotope ratio is from the harmonic partition functions of the modes above. An error of 0.1 eV is a factor of 18 at 125 °C, and of 6 at 400 °C.", "forward at 125 °C": {"log10_per_second": {"HSE06": 7.3, "HISS": 6.7, "r²SCAN": 7.1, "RPBE": 6.8}, "spread_in_decades": 0.6, "rate_over_that_with_D_for_every_moving_H": 3.2}, "forward at 400 °C": {"log10_per_second": {"HSE06": 9.9, "HISS": 9.5, "r²SCAN": 9.7, "RPBE": 9.6}, "spread_in_decades": 0.4, "rate_over_that_with_D_for_every_moving_H": 2.3}, "reverse at 125 °C": {"log10_per_second": {"HSE06": 10.9, "HISS": 9.9}, "spread_in_decades": 1.0, "rate_over_that_with_D_for_every_moving_H": 2.7}, "reverse at 400 °C": {"log10_per_second": {"HSE06": 12.0, "HISS": 11.4}, "spread_in_decades": 0.6, "rate_over_that_with_D_for_every_moving_H": 2.1}}, "electrons_in_HSE06": {"gap of monolayer MoS₂, eV": 2.12, "start": {"iao_charges": {"H199": 0.04, "H200": 0.04, "Hf69": 1.52, "O160": -0.78}}, "top": {"iao_charges": {"H199": -0.26, "H200": 0.24, "Hf69": 1.52, "O160": -0.77}, "localised orbitals over the valence edge of monolayer MoS₂": [{"eV": -0.19, "spin": "both", "filling": 1.0, "largest_shares": {"H199": 0.17, "O160": 0.09, "H200": 0.04, "Mo6": 0.03}}]}, "end": {"iao_charges": {"H199": -0.37, "H200": 0.36, "Hf69": 1.51, "O160": -0.73}, "localised orbitals over the valence edge of monolayer MoS₂": [{"eV": 0.56, "spin": "both", "filling": 1.0, "largest_shares": {"H199": 0.42}}]}}, "ends_in_HSE06": {"start": [{"atom": "H199", "bonds_angstrom": {"H200": 0.759}}, {"atom": "H200", "bonds_angstrom": {"H199": 0.759, "Hf69": 2.128}, "bond_angles_degrees": [81.7]}, {"atom": "Hf69", "bonds_angstrom": {"O160": 2.003, "O129": 2.038, "H200": 2.128, "O124": 2.145, "O190": 2.156, "O178": 2.204, "O166": 2.3}}, {"atom": "O160", "bonds_angstrom": {"Hf75": 1.991, "Hf69": 2.003}, "bond_angles_degrees": [102.8]}], "end": [{"atom": "H199", "bonds_angstrom": {"Hf69": 1.917}}, {"atom": "H200", "bonds_angstrom": {"O160": 0.962}}, {"atom": "Hf69", "bonds_angstrom": {"H199": 1.917, "O178": 2.125, "O124": 2.135, "O129": 2.145, "O190": 2.146, "O160": 2.195, "O166": 2.277}}, {"atom": "O160", "bonds_angstrom": {"H200": 0.962, "Hf75": 2.16, "Hf69": 2.195, "Hf77": 2.535}, "bond_angles_degrees": [82.9, 98.6, 105.8, 118.6, 121.4, 125.3]}]}, "near_atoms_in_HSE06_angstrom": {"start": {"H200": [0.28, -0.86, -0.29], "H199": [0.48, -1.58, -0.2], "O160": [-0.26, 0.74, 0.8], "Hf69": [0.3, -0.88, 1.83], "S2": [-1.36, -0.13, -1.97], "S7": [1.83, -0.1, -1.99], "Hf75": [-1.8, 1.43, 1.86], "O124": [2.38, -0.36, 1.75], "O166": [-1.73, -0.33, 2.78], "O190": [-0.89, -2.65, 1.47], "S27": [0.22, -2.9, -2.01], "O178": [1.51, -2.66, 1.37], "S10": [0.24, 2.63, -1.95], "O95": [0.16, 1.75, 3.13], "Mo6": [0.23, -1.04, -3.51], "O128": [-3.43, 1.1, 0.81], "O139": [-1.23, 3.33, 1.12], "Hf77": [0.78, 3.23, 1.78], "O183": [2.53, 2.42, 1.29], "O129": [0.38, -1.28, 3.83], "Hf73": [3.19, -2.23, 2.35], "Hf63": [0.45, -4.23, 2.13], "Hf83": [-1.6, -0.93, 4.68]}, "top, those over 0.1 Å from the start": {"H200": [0.0, 0.0, 0.0], "H199": [0.22, -1.0, -0.25], "O160": [-0.15, 0.85, 0.79], "Hf69": [0.34, -0.99, 1.77], "S2": [-1.43, 0.03, -1.98], "S7": [1.75, 0.04, -1.98], "O166": [-1.65, -0.4, 2.72], "S27": [0.16, -2.71, -1.98], "S10": [0.17, 2.79, -1.96], "Mo6": [0.17, -0.88, -3.52], "O129": [0.41, -1.39, 3.79]}, "end, those over 0.1 Å from the start": {"H200": [-0.17, 0.86, -0.13], "H199": [0.18, -1.14, -0.26], "O160": [-0.07, 0.99, 0.82], "Hf69": [0.35, -1.0, 1.64], "S2": [-1.4, -0.02, -1.96], "S7": [1.74, 0.0, -1.95], "Hf75": [-1.81, 1.48, 1.99], "O166": [-1.6, -0.39, 2.65], "O190": [-0.87, -2.76, 1.44], "S27": [0.16, -2.74, -1.96], "S10": [0.18, 2.76, -1.95], "Mo6": [0.17, -0.92, -3.5], "O129": [0.41, -1.42, 3.75], "Hf83": [-1.53, -0.98, 4.6]}}, "run_times": ["r²SCAN relaxation in our DFT code (198 atoms): 98 s on 16 vCPUs (AMD EPYC).", "r²SCAN single point with a search for lower states in our DFT code, 4 runs (198 to 200 atoms): 454 to 2,178 s each on 16 vCPUs (AMD EPYC, Intel Xeon).", "sketches of the reaction's routes from a model of springs: 5 s on 2 vCPUs (AMD EPYC).", "searches for saddles and their ends with a learned potential, and not DFT (200 atoms): 29 s on one shared H100.", "r²SCAN single point in our DFT code, 2 runs (200 atoms): 62 to 111 s each on 16 vCPUs (AMD EPYC, Intel Xeon).", "r²SCAN relaxation of a reaction's end in our DFT code, 4 runs (200 atoms): 140 to 429 s each on 16 vCPUs (AMD EPYC, Intel Xeon).", "r²SCAN elastic band in our DFT code (200 atoms): 1,742 s on 16 vCPUs (Intel Xeon).", "HSE06 relaxation in our DFT code (198 atoms): 648 s on 16 vCPUs (AMD EPYC).", "HSE06 single point with a search for lower states in our DFT code (198 atoms): 58 s on one H200.", "HSE06 relaxation of a reaction's end in our DFT code, 2 runs (200 atoms): 619 to 802 s each on 16 vCPUs (AMD EPYC).", "HSE06 elastic band in our DFT code (200 atoms): 2,732 s on 32 vCPUs (AMD EPYC).", "HSE06 single point with a search for lower states in our DFT code, 3 runs (200 atoms): 1,228 to 3,567 s each on 32 vCPUs (AMD EPYC, Intel Xeon).", "HISS single point with a search for lower states in our DFT code, 3 runs (200 atoms): 1,480 to 1,781 s each on 32 vCPUs (AMD EPYC, Intel Xeon).", "HISS single point with a search for lower states in our DFT code (198 atoms): 92 s on one H100.", "RPBE single point with a search for lower states in our DFT code, 4 runs (198 to 200 atoms): 133 to 228 s each on 16 vCPUs (AMD EPYC, Intel Xeon).", "r²SCAN displacements of hydrogen in our DFT code, 3 runs (200 atoms): 352 to 771 s each on 16 vCPUs (AMD EPYC, Intel Xeon)."]}